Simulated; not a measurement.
{"formula": "Sr2EuReO6", "space_group": "C2/m", "property": "relaxed structure and formation energy", "method": {"name": "r²SCAN", "program": "dft", "known_error": "On oxides and halides in our tests, it missed measured formation enthalpies by 0.07 eV per atom and volumes by 1% on average. Its competing phases and elements may have used any of our builds. Put on one zero, their energies agreed within 0.13 meV per atom in nine of ten, but about one magnetic run in fifty ended in another state."}, "notes": ["A learned potential took the relaxation's first steps, and DFT finished it. No distortion of lower symmetry was looked for, except any that an order of spins or orbitals brings, so the crystal may be unstable against one.", "The values with spin–orbit coupling rest on a further run, with no atom moved and the spins started along c. All the others leave it out.", "The hull is built from a list of measured and predicted phases of these elements, in the same method. Most of those were relaxed by a learned potential and then loosely by DFT, which in a few left the potential's cell as it was.", "In our tests the cohesive energies of 22 transition metals missed by 0.4 eV per atom on average, and a compound carries its elements' errors in proportion.", "The states at the Fermi level are averaged over about 0.1 eV.", "A label such as O1 counts that element's sites, in the structure's order.", "Through its 9 O, Sr shares faces with 1 Sr, 1 Eu and 2 Re, edges with 4 Sr, 3 Eu and 1 Re, and corners with 6 Sr and 1 Re. Through its 6 O, Eu shares faces with 2 Sr, edges with 6 Sr, and corners with 6 Re. Through its 6 O, Re shares faces with 4 Sr, edges with 2 Sr, and corners with 2 Sr and 6 Eu.", "r²SCAN can make the volume of a compound of divalent Eu 5% too small. It also binds trivalent Eu too weakly, by about 0.6 eV for each Eu atom beyond its usual error, in our test against measurement.", "The magnetic orders were compared without spin–orbit coupling, which is strong on Re, and can change which is lowest.", "r²SCAN can give a metal moments that are too large, or that the real one lacks, and can choose the wrong order."], "caution": "Some of these results are doubtful; see the notes after them.", "values": {"formation_energy_eV_per_atom": -2.73, "energy_above_hull_meV_per_atom": 15, "cohesive_energy_eV_per_atom": 5.77, "band_gap_eV": 0.0, "states_at_fermi_level_per_eV_per_atom": 0.51, "unenhanced_sommerfeld_coefficient_mJ_per_K2_per_mol_of_atoms": 1.21, "density_g_per_cm3": 7.04, "volume_Å3_per_atom": 14.37, "magnetic_order": "ferromagnetic", "kind_of_order_is_decided_in_this_method": true, "net_moment_μB_per_formula_unit": 8.0, "formation_energy_with_spin_orbit_eV_per_atom": -2.732, "band_gap_with_spin_orbit_eV": 0.0, "states_at_fermi_level_with_spin_orbit_per_eV_per_atom": 0.45, "dimensions_of_bonding": 3, "is_polar": false, "nearest_neighbours_Å": {"Re–O": 1.94, "Eu–O": 2.32, "Sr–O": 2.53}, "neighbours": {"Sr": "9 O (5 at 2.53 to 2.62 and 4 at 3.01 to 3.23 Å) [3 more O at 3.41 to 3.43 Å]", "Eu": "6 O (4 at 2.32 and 2 at 2.35 Å) [EuO₆ octahedron, angles 85 to 95°]", "Re": "6 O (2 at 1.94 and 4 at 1.95 Å) [ReO₆ octahedron]", "O1": "1 Re at 1.94 Å, 1 Eu at 2.35 Å and 3 Sr (1 at 2.53 and 2 at 3.01 Å)", "O2": "1 Re at 1.95 Å, 1 Eu at 2.32 Å and 3 Sr (1 at 2.57, 1 at 2.62 and 1 at 3.23 Å)"}, "shortest_distances_of_other_pairs_Å": {"Sr–Re": 3.51, "Sr–Eu": 3.56}, "lowest_mixture_of_other_formulas": [{"formula": "Sr11Re4O24", "space_group": "I4_1/a", "share_of_atoms": 0.709, "formation_energy_eV_per_atom": -2.702, "structure_is_from": "the Materials Project"}, {"formula": "Eu3O4", "space_group": "Pnma", "share_of_atoms": 0.167, "formation_energy_eV_per_atom": -3.175, "structure_is_from": "the Materials Project"}, {"formula": "Eu5Re2O12", "space_group": "C2/m", "share_of_atoms": 0.108, "formation_energy_eV_per_atom": -2.766, "structure_is_by_analogy": true}, {"formula": "Re", "share_of_atoms": 0.016}], "energy_above_that_mixture_meV_per_atom": 15}, "structure": {"cell": {"a": 10.037, "b": 5.86, "c": 5.936, "beta": 124.6}, "sites": [["Sr", "4i", 0.2455, 0, 0.7294], ["Eu", "2a", 0, 0, 0], ["Re", "2d", 0, 0.5, 0.5], ["O", "4i", 0.2776, 0, 0.1835], ["O", "8j", 0.0538, 0.2674, 0.3296]], "relaxed_in": "r²SCAN", "before_relaxation": {"source": "a calculated one, made by putting other elements into a structure from the Materials Project or the Crystallography Open Database and relaxing it with the learned potential PET-OMat", "space_group": "C2/m", "cell": {"a": 10.133, "b": 5.952, "c": 5.994, "beta": 124.67}, "sites": [["Sr", "4i", 0.2461, 0, 0.7263], ["Eu", "2a", 0, 0, 0], ["Re", "2d", 0, 0.5, 0.5], ["O", "4i", 0.2794, 0, 0.1811], ["O", "8j", 0.056, 0.2675, 0.3316]]}}, "notes_on_the_results": {"notes": ["The formation energy is relative to fcc Sr (ferromagnetic in r²SCAN, unlike the real metal; the moments lower that metal by about 8 meV per Sr atom), distorted bcc Eu (antiferromagnetic in r²SCAN), hcp Re and O₂ molecules.", "Another structure of this formula, one built by analogy with a form of Sr₂CaReO₆, in space group P2_1/c, lies 8 meV per atom below the crystal. That structure has a formation energy of −2.738 eV per atom and 14.3 Å³ per atom, and is listed with 20 atoms in its primitive cell. On its own mesh of k-points, that structure's gap is zero in r²SCAN (a full calculation may find another magnetic order, and a gap that differs by about 1 eV).", "Its Eu has a moment of about 6 μB, which marks it as trivalent, or nearly so. The real trivalent ion has no moment in its ground state, since its orbital moment, which is left out here, cancels its spin. r²SCAN also puts its one empty majority-spin 4f level at or just above the Fermi level, which closes any real gap or makes it far too narrow.", "It has no gap, as the valence and conduction bands overlap, by at least 0.34 eV. r²SCAN puts europium's filled 4f states too high, which often closes a gap, and then makes its magnetic order unreliable. In that functional the crystal's electrons nearly fill whole bands, so the real one may well be a semiconductor."]}, "run_times": {"relaxation_and_ground_state": ["r²SCAN single point, 4 runs (10 atoms, spin-polarised): from 14 s (4×4×4 k-mesh) to 30 s (192 k-points, light settings) on 4 vCPUs (Intel Xeon), summing to 1.7 min.", "r²SCAN single point, 13 runs (spin-polarised): from 9 s (10 atoms, 6×6×6 k-mesh, light settings) to 3.8 min (40 atoms, 192 k-points) on 16 vCPUs, summing to 9.8 min.", "r²SCAN relaxation, 3 runs (spin-polarised): from 55 s (10 atoms, 294 k-points, 6 steps) to 1.9 min (40 atoms, 80 k-points, 7 steps) on 16 vCPUs (Intel Xeon), summing to 4.1 min.", "r²SCAN single point with band energies, 3 runs (10 atoms, 768 k-points, spin-polarised): from 22 s (bands at 30 k-points) to 33 s (bands at 430 k-points) on 16 vCPUs (Intel Xeon), summing to 83 s.", "r²SCAN single point with density of states (10 atoms, 5×5×5 k-mesh, 10×10×10 k-mesh for the density of states, spin-polarised): 11 s on 16 vCPUs (AMD EPYC).", "r²SCAN+SOC single point with density of states (10 atoms, 5×5×5 k-mesh, 10×10×10 k-mesh for the density of states): 69 s on 16 vCPUs (Intel Xeon).", "Together these used 4.5 vCPU-hours."]}}